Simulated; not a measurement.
{"formula": "Bi2GeS4", "space_group": "R-3m", "property": "point defect", "of": {"defect": "Bi vacancy"}, "method": {"name": "HSE06 supercell at one k-point, with the atoms held where r²SCAN+rVV10 left them after a search in PBEsol, and corrected for its size", "program": "VASP 6.6.1, with our DFT code for the band gap and the permittivities, and pydefect 0.10.1 for the correction", "known_error": "This sort of defect wasn't checked systematically, but donors' levels deeper than 0.1 eV were 0.3 eV from measured ones on average, and anion vacancies' 0.5 eV."}, "notes": ["At a charge of −1 or above, the vacancy's holes can bond the anions around it in many ways. So further starting structures brought those anions together, or moved one towards the empty site. The most promising new structures, if any, were also relaxed in r²SCAN+rVV10, and count where it finds them clearly lower. A still lower one isn't ruled out.", "The remaining notes are on the crystal's structure and ground state.", "The ground state's two gaps alone don't show whether spin–orbit coupling has inverted the bands.", "Without spin–orbit coupling, the gap in r²SCAN+rVV10 of a compound of Pb, Bi or Po can be far wider than the real one, as it is in PbTe and Bi₂Te₃.", "With spin–orbit coupling a gap in r²SCAN+rVV10 is usually too narrow, unless the bands are inverted, so it needn't be nearer the real one than the gap without."], "caution": "Some of these results are doubtful; see the notes after them.", "values": {"host_band_gap_eV": 1.23, "stable_charges": [3, -3], "transition_levels": [{"charges": "+3/-3", "above_valence_band_eV": 0.46, "below_conduction_band_eV": 0.76}]}, "structure": {"cell": {"a": 3.959, "c": 37.547}, "sites": [["Bi", "6c", 0, 0, 0.4238], ["Ge", "3a", 0, 0, 0], ["S", "6c", 0, 0, 0.1294], ["S", "6c", 0, 0, 0.2936]], "relaxed_in": "r²SCAN+rVV10", "starting_structure": "a calculated one, made by putting other elements into a structure from the Materials Project or the Crystallography Open Database and relaxing it with the learned potential PET-OMat"}, "ground_state": {"method": "r²SCAN+rVV10", "program": "our DFT code", "energy_above_hull_meV_per_atom": 68, "magnetic_order": "none"}, "notes_on_the_results": {"notes": ["By its imaginary polar vibration the perfect crystal would distort at 0 K, and these numbers are for the undistorted form.", "Charges from +3 to −3 were calculated, in a supercell of 49 atoms whose images lie 10.5 Å apart. There, at one mean-value k-point, away from Γ, VASP relaxed 39 defect structures with PBEsol, and then, with r²SCAN+rVV10, the best at each charge that the defect held. A relaxation stops, often at its first step in the second functional, once it is predicted to gain under 4 meV more in the first or 8 meV in the second, and that gain is counted. One that runs out of steps may have up to 50 meV left. The size correction (after Kumagai and Oba) uses a static permittivity taken as 14 to over 200 by axis. In our DFT code's perturbation theory with r²SCAN a polar vibration is imaginary, at 58i cm⁻¹, so the crystal has no static permittivity of its own, and that vibration is taken as real and very soft.", "VASP then ran HSE06 on seven of the defect's structures and on the perfect cell, with the atoms held. Those are the states that were stable in r²SCAN or might become so, and the hybrid hasn't tested any other charge. The valence-band top is the perfect cell's highest level, moved by r²SCAN's step from its k-point to the true top, and the gap of 1.2 eV is HSE06's by our DFT code. These values leave out spin–orbit coupling, which narrows the ground state's gap by 0.45 eV.", "As the Fermi level rises through the gap, the defect's charge goes from +3 to −3. (+3/−3) lies 0.46 eV above the valence-band top and 0.76 eV below the conduction-band bottom. It takes more than one electron at once (negative U), and there the charge +2 lies 0.19 eV higher, +1 lies 0.12 eV higher, 0 lies 0.88 eV higher by a hydrogen-like estimate, −1 lies 0.82 eV higher and −2 lies 0.46 eV higher by a hydrogen-like estimate.", "Counting from the valence-band top, the study from r²SCAN+rVV10's energies, in the same gap, has (+3/−3) at 0.35 eV.", "At a charge of −3, its 6 nearest S (at first 2.71 to 2.98 Å away) move about 0.05 Å outwards. At a charge of +3, one S atom nearby moves 3.1 Å, into the empty site, and then has 3 S at 2.07 to 2.14 Å.", "At a charge of +2, HSE06 leaves a force of 0.8 eV/Å, net of any in the perfect cell, on an atom of a localised state that misses being stable by 0.19 eV, so that state might gain up to some tenths of an eV by relaxing.", "At a charge of +3 it has in effect become S on Bi's site beside a vacancy of S. No barrier to that change was calculated, so a plain vacancy may persist, with other levels. Only the nearest neighbours are listed, so longer bonds may be left out.", "The remaining notes are on the crystal's structure and ground state.", "Another structure of this formula, one built by analogy with a form of PbBi₂S₄, in space group Pnma, lies 9 meV per atom below the crystal."]}, "run_times": {"this_property": ["Our DFT code, r²SCAN single point, 2 runs (7 atoms): 4 s (256 k-points) and 6 s (64 k-points) on 4 vCPUs.", "Our DFT code, r²SCAN single point with band energies, 4 runs (7 atoms): from 4 s (64 k-points, bands at 11 k-points) to 10 s (64 k-points, bands at 14 k-points) on 4 vCPUs (Intel Xeon), summing to 29 s.", "Our DFT code, HSE06 single point with band energies (7 atoms, 100 k-points, bands at 3 k-points): 53 s on 16 vCPUs (AMD EPYC).", "Our DFT code, r²SCAN DFPT Γ-point phonons, permittivity and Born charges with their ground state (7 atoms, 128 k-points, 1,024-point k-mesh for the density and further k-points of its own for the field's response): 6 s on one H100 GPU.", "pydefect, finite-size charge corrections, 50 runs: 2 to 5 s each on 4 vCPUs, summing to 2.5 min.", "Its runs, timed or not, include those on the perfect crystal, and the semilocal search for the defect's structures."]}}